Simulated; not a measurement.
{"formula": "Mn3ZnN", "space_group": "Pm-3m", "property": "vacancy", "of": {"defect": "N vacancy", "charge": 0}, "method": {"name": "r²SCAN supercell, relaxed in a fixed cell", "program": "dft", "known_error": "In 25 pure metals the vacancy's energy was 0.3 eV from the measured one on average and up to 1.1 eV off; no alloy or metallic compound was checked, and of magnetic compounds only two oxides, whose O vacancies were 0.3 and 0.9 eV too high."}, "notes": ["It is in an antiferromagnetic supercell of 60 atoms that repeats every 9.6 Å.", "In the compound the chemical potential of N is at most its element's, and wherever it is lower, the vacancy costs less by as much.", "The remaining notes are on the crystal's structure and ground state.", "r²SCAN can give a metal moments that are too large, or that the real one lacks, and can choose the wrong order.", "r²SCAN's large moments on Mn made several metals' volumes over 5% too large in our tests."], "caution": "The crystal's structure or ground state is in some doubt; see the notes after the results.", "values": {"formation_energy_with_its_atom_put_in_its_element_eV": 2.0, "the_same_with_no_atom_moved_eV": 2.18, "element_as": "N₂ molecules", "change_of_net_moment_muB": 1.7}, "structure": {"cell": {"a": 3.942}, "sites": [["Mn", "3c", 0, 0.5, 0.5], ["Zn", "1a", 0, 0, 0], ["N", "1b", 0.5, 0.5, 0.5]], "relaxed_in": "r²SCAN", "starting_structure": "a measured one from the Crystallography Open Database"}, "ground_state": {"method": "r²SCAN", "program": "dft", "energy_above_hull_meV_per_atom": 0, "magnetic_order": "antiferromagnetic"}, "notes_on_the_results": {"notes": ["A magnetic order or a slight distortion makes its N atoms unlike, and this is the cheapest that was calculated.", "Relaxing moves the nearest atoms: 6 Mn by 0.04 Å inwards.", "A learned potential (PET-OMat) gave DFT its first guesses, and found no other low minimum by pushing the atoms around this vacancy. Also relaxed: another N, 0.24 eV higher (its largest move is Mn's 0.09 Å). That comparison is only on the relaxation's coarser k-points.", "The remaining notes are on the crystal's structure and ground state.", "In its magnetic order, a distortion strains the crystal by up to 1.1% and shifts atoms by up to 0.04 Å, which is averaged out in the structure that is given."]}, "run_times": {"this_property": ["The learned potential PET-OMat, relaxations of a supercell with a vacancy (59 atoms, 2 defect positions): 78 s on 16 vCPUs (AMD EPYC).", "r²SCAN relaxation in a fixed cell, 3 runs (3×3×3 k-mesh, spin-polarised, 6 steps): from 70 s (60 atoms) to 1.9 min (59 atoms) on 16 vCPUs (AMD EPYC), summing to 4.5 min.", "r²SCAN single point, 4 runs (spin-polarised): from 44 s (20 atoms, 648 k-points) to 2.9 min (59 atoms, 6×6×6 k-mesh) on 16 vCPUs (AMD EPYC), summing to 5.4 min.", "r²SCAN single point (20 atoms, 81 k-points, spin-polarised): 27 s on 4 vCPUs (AMD EPYC).", "Together these used 3.0 vCPU-hours.", "Its runs, timed or not, include those on the perfect crystal, but not any shared ones behind its element's energy."]}}